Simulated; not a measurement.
{"formula": "RaCdGe", "space_group": "P6_3/mmc", "property": "relaxed structure and formation energy", "method": {"name": "r²SCAN", "program": "dft", "known_error": "On alloys and other crystals with few anions or none in our tests, it missed measured formation enthalpies by 0.05 eV per atom and volumes by 1.5% on average."}, "notes": ["A learned potential took the relaxation's first steps, and DFT finished it. No distortion of lower symmetry was looked for, except any that an order of spins or orbitals brings, so the crystal may be unstable against one.", "The values with spin–orbit coupling rest on a further run, with no atom moved. All the others leave it out.", "The hull is built from a list of measured and predicted phases of these elements, in the same method. Most of those were relaxed by a learned potential and then loosely by DFT, which in a few left the potential's cell as it was.", "The states at the Fermi level are averaged over about 0.1 eV.", "The formation energy is relative to bcc Ra, hcp Cd and diamond Ge.", "Rough estimates, from structures that learned potentials relaxed, put some other structures of this formula higher, and DFT didn't calculate them.", "Nearly all the compounds of Ra from which the hull is built are copies of like elements' compounds, so a missing competing phase is likelier than usual.", "Radium has no stable isotope, so this crystal is radioactive."], "values": {"formation_energy_eV_per_atom": -0.484, "energy_above_hull_meV_per_atom": 0, "cohesive_energy_eV_per_atom": 2.62, "band_gap_eV": 0.0, "states_at_fermi_level_per_eV_per_atom": 0.1, "unenhanced_sommerfeld_coefficient_mJ_per_K2_per_mol_of_atoms": 0.23, "density_g_per_cm3": 6.97, "volume_Å3_per_atom": 32.65, "magnetic_order": "none", "formation_energy_with_spin_orbit_eV_per_atom": -0.487, "band_gap_with_spin_orbit_eV": 0.0, "states_at_fermi_level_with_spin_orbit_per_eV_per_atom": 0.1, "dimensions_of_bonding": 3, "is_polar": false, "nearest_neighbours_Å": {"Cd–Ge": 2.74, "Ra–Cd": 3.72}, "neighbours": {"Ra": "6 Cd at 3.72 Å and 6 Ge at 3.72 Å", "Cd": "3 Ge at 2.74 Å and 6 Ra at 3.72 Å", "Ge": "3 Cd at 2.74 Å and 6 Ra at 3.72 Å"}, "lowest_mixture_of_other_formulas": [{"formula": "Ra3Cd4Ge2", "space_group": "C2/m", "share_of_atoms": 0.75, "formation_energy_eV_per_atom": -0.395, "structure_is_by_analogy": true}, {"formula": "RaGe2", "space_group": "Pnma", "share_of_atoms": 0.25, "formation_energy_eV_per_atom": -0.553, "structure_is_by_analogy": true}], "energy_above_that_mixture_meV_per_atom": -49}, "structure": {"cell": {"a": 4.745, "c": 10.05}, "sites": [["Ra", "2a", 0, 0, 0], ["Cd", "2c", "1/3", "2/3", 0.25], ["Ge", "2d", "1/3", "2/3", 0.75]], "relaxed_in": "r²SCAN", "before_relaxation": {"source": "a guess, made by putting other elements into another crystal's structure, with its cell estimated from like compounds, by learned potentials and a fit to DFT's volumes", "space_group": "P6_3/mmc", "cell": {"a": 4.7, "c": 10.096}, "sites": [["Ra", "2a", 0, 0, 0], ["Cd", "2c", "1/3", "2/3", 0.25], ["Ge", "2d", "1/3", "2/3", 0.75]]}}, "notes_on_the_results": {"notes": ["The relaxed crystal is itself among the listed phases, one built by analogy with a form of BaCdGe.", "No lower state came from starting with parallel spins.", "It has no gap, as the valence and conduction bands overlap, by at least 0.36 eV.", "With spin–orbit coupling it has no gap, as the valence and conduction bands overlap by at least 0.27 eV. Without it there is none, as they overlap by at least 0.36 eV. The two overlaps come from different k-points, so a change in them needn't all be the coupling's."]}, "run_times": {"relaxation_and_ground_state": ["The learned potential PET-MAD, first guess at the structure, which DFT may not use (6 atoms): 7 s on 4 vCPUs (AMD EPYC).", "r²SCAN single point, 5 runs (6 atoms): from 11 s (256 k-points, light settings) to 48 s (256 k-points, spin-polarised, light settings) on 4 vCPUs (Intel Xeon), summing to 2.3 min.", "r²SCAN relaxation (6 atoms, 256 k-points, 4 steps): 71 s on 4 vCPUs (Intel Xeon).", "r²SCAN single point with band energies, 2 runs (6 atoms, 324 k-points): 18 s (bands at 8 k-points) and 40 s (bands at 114 k-points) on 4 vCPUs (Intel Xeon).", "r²SCAN single point with band energies (6 atoms, 324 k-points, bands at 320 k-points): 37 s on 16 vCPUs (Intel Xeon).", "r²SCAN single point with density of states (6 atoms, 108 k-points, 864-point k-mesh for the density of states): 16 s on 4 vCPUs (Intel Xeon).", "r²SCAN+SOC single point with density of states (6 atoms, 108 k-points, 864-point k-mesh for the density of states): 64 s on 16 vCPUs (Intel Xeon).", "r²SCAN+SOC single point with band energies (6 atoms, 108 k-points, bands at 9 k-points): 66 s on 4 vCPUs (Intel Xeon).", "Together these used 51 vCPU-minutes."]}}